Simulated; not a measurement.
{"step": "Ru(CH3C(O)CHC(CH2)O)(acac)(CO)2* → Ru(acac)(CO)2* + CH3C(O)CHC(CH2)O*", "abbreviations": {"acac": "acetylacetonate, C5H7O2"}, "face": "Ru(10-11)", "about": "Part of a network of reactions for the thermal atomic layer deposition of Ru on itself. The slab was cut from the crystal at rev-vdW-DF2's lattice (a = 2.711, c = 4.276 Å), and is 6.5 Å thick, with its lowest 50% of atoms held. In rev-vdW-DF2 its surface energy is 10% above that of the lowest face that was tried, (0001). In rev-vdW-DF2's tests of this slab with Cl, CO and an adatom, a finer k-mesh than the energies' moved an energy of adsorption by up to 0.02 eV (1.0%), a wider cell (where the site was the same) by 0.008 eV (0.4%), and more held layers by 0.09 eV (4.8%), where the percentages are of those energies' mean size.", "method": "Plane-wave PAW DFT in our DFT code. rev-vdW-DF2 made the structures and vibrations, from starts that learned potentials proposed, and r²SCAN+rVV10, optB88-vdW and RPBE are single points on those structures. optB88-vdW is close kin to rev-vdW-DF2, so their agreement shows little, and RPBE has no dispersion, so it binds large fragments too weakly. A star marks what is adsorbed. Each fragment is alone in its cell on a clean face, where a film that grows is crowded and rough. Energies are electronic, with no zero-point energy unless they say so. The slab is Ru96, with its lowest 48 atoms held, in a cell of 1.59 nm² by 27.5 Å, with a dipole correction. Its k-mesh is 2×2 shifted for structures and 2×2 shifted for energies, which are extrapolated from a Gaussian smearing of 0.2 eV. Each energy had a search for lower electronic states. rev-vdW-DF2's also tested for a magnet, and the other methods have spin only where it found one. Wavenumbers are with the slab held still, so by the reduced mass the stretch of a bond to one of its atoms is too low, by up to about half where that atom is much the lighter. Reactants and products are each at their lowest found, and apart, from runs that aren't among those timed here. Atoms count as bonded within 1.22 times the sum of their covalent radii plus 0.1 Å, and hollows of different stacking aren't told apart.", "search": "The learned potential PET-MAD began 32 scans, and refined the lowest, which it also tried at 24 other places. Another learned potential climbed from 32 copies of the lowest tops. DFT tried 3 of the lowest paths, and a lower one may exist. Moves between sites and conformers are taken to be faster than the step. One calculator jumped between all these structures, which is the likely cause of any warning on its trajectory's energy.", "known_errors": ["Against 15 barriers of small molecules on Ru, Rh, Ir and NiAl, derived from measurements (three are those of functionals that match molecular beams, one of them RPBE), the mean absolute error was 0.41 eV (46% of the mean size) in rev-vdW-DF2, 0.50 (55%) in r²SCAN+rVV10, 0.35 (39%) in optB88-vdW and 0.16 (18%) in RPBE. On average rev-vdW-DF2 put the 7 from the gas 0.56 eV (77%) too low, the 5 splittings on the surface 0.29 eV (31%) too low and the 3 recombinations 0.28 eV (22%) too high. In rev-vdW-DF2, 29 differences between them of over 0.2 eV (0.87 on average) were 58% off, and 86% had the right sign. So rev-vdW-DF2 missed our pass mark (0.2 eV and 25%, with differences under 50% off and 85% right in sign). RPBE met it. Trends between faces are barely tested. No measured case had a halogen, a precursor or a large ligand, or was on Mo or a silicide.", "In all 26 whole reactions that were checked against tabulated enthalpies (of metal halides, carbonyls and RuO₄), all four methods put the way from the gaseous precursor to the film too far uphill, by a mean 1.6 to 1.9 eV a molecule (47% to 57% of the mean size). Their spread doesn't show this error, and how it's shared among the steps is unknown.", "A random 162 steps were searched again on PET-MAD alone, about three times as hard and from another seed. In rev-vdW-DF2 its top was over 0.1 eV lower (about 14% of a typical barrier) in 24, and that much higher in 11. Only 10 of the lower ones were converged saddles that lead to the products, and those were at most 0.5 eV lower.", "As a test of the program alone, VASP made r²SCAN+rVV10 single points on the same structures for 1099 steps of smaller fragments without spin. Its barriers differed from our DFT code's by a mean 0.004 eV (0.6% of their mean size), and by at most 0.03."], "outcome": "The top is a saddle that was converged on DFT's forces, with a negative curvature along its mode. DFT relaxations from its two sides gave the structures before and after it. Those could stop at 0.05 eV/Å, so either may be a shelf and no true minimum.", "top_above_the_reactants_eV": {"rev-vdW-DF2": 0.51, "r²SCAN+rVV10": 0.49, "optB88-vdW": 0.54, "RPBE": 1.13, "range": "0.64 eV, 96% of their mean size (0.05 eV without RPBE)"}, "reaction_energy_eV": {"rev-vdW-DF2": -0.96, "r²SCAN+rVV10": -0.94, "optB88-vdW": -0.89, "RPBE": -0.71, "range": "0.25 eV, 29% of their mean size (0.07 eV without RPBE)", "signs": "agree"}, "rates": {"about": "By transition-state theory, at kT/h over the highest in free energy of the top and the two sides, with no tunnelling, diffusion or count of equivalent paths. Where two fragments meet, a constant is per site, and is to be multiplied by both coverages. The adsorbate's atoms vibrate harmonically on a rigid slab, with imaginary modes and those under 50 cm⁻¹ raised to that, which understates the entropy of what is loosely bound.", "°C": [200, 300, 400], "forward": {"rev-vdW-DF2_zero_point_change_to_the_top_eV": -0.05, "rev-vdW-DF2_prefactor_over_the_top_at_300_°C_per_s": "3.2e+11", "log10_rate_constant_per_s": {"rev-vdW-DF2": [6.6, 7.5, 8.1], "r²SCAN+rVV10": [6.8, 7.6, 8.2], "optB88-vdW": [6.2, 7.1, 7.8], "RPBE": [0.0, 2.0, 3.4], "range": [6.8, 5.6, 4.8], "range_without_RPBE": [0.6, 0.5, 0.4]}}, "backward": {"rev-vdW-DF2_zero_point_change_to_the_top_eV": 0.0, "rev-vdW-DF2_prefactor_over_the_top_at_300_°C_per_s": "1.3e+12", "log10_rate_constant_per_s": {"rev-vdW-DF2": [-3.5, -0.8, 1.1], "r²SCAN+rVV10": [-3.1, -0.5, 1.4], "optB88-vdW": [-3.2, -0.5, 1.4], "RPBE": [-7.4, -4.0, -1.6], "range": [4.3, 3.5, 3.0], "range_without_RPBE": [0.4, 0.3, 0.3]}}}, "in_rev-vdW-DF2": {"apart": {"Ru(CH3C(O)CHC(CH2)O)(acac)(CO)2*": "Ru to 4 Ru; C to 1 Ru (×5); O to 1 Ru (×4); C to 2 Ru", "Ru(acac)(CO)2*": "Ru to 4 Ru; H to 1 Ru; C to 1 Ru (×4); O to 1 Ru", "CH3C(O)CHC(CH2)O*": "C to 1 Ru (×4); O to 2 Ru (×2)"}, "along_the_path": {"before": {"eV_against_the_top_on_the_structures_mesh": -0.11, "parting_Ru1–O14_Å": 2.24, "bonded": "Ru to 4 Ru; C to 1 Ru (×6); O to 1 Ru (×5); C to 2 Ru"}, "top": {"eV_against_the_top_on_the_structures_mesh": 0.0, "parting_Ru1–O14_Å": 2.64, "bonded": "Ru to 4 Ru; C to 1 Ru (×5); O to 1 Ru (×5); C to 2 Ru"}, "after": {"eV_against_the_top_on_the_structures_mesh": -0.16, "parting_Ru1–O14_Å": 2.9, "bonded": "Ru to 4 Ru; C to 1 Ru (×5); O to 1 Ru (×5); C to 2 Ru"}}, "at_the_top": {"bonds_to_the_slab_Å": {"Ru1–Ru(s)": [2.71, 2.75, 2.87, 2.94], "C2–Ru(s)": [2.18], "O6–Ru(s)": [2.02], "C7–Ru(s)": [2.22], "O14–Ru(s)": [2.06], "C19–Ru(s)": [2.23], "O20–Ru(s)": [2.05], "C21–Ru(s)": [2.28], "C23–Ru(s)": [2.21], "O28–Ru(s)": [2.08], "C31–Ru(s)": [2.03, 2.37], "O32–Ru(s)": [2.24]}, "own_bonds_Å": {"C2–C5": 1.45, "C5–O6": 1.32, "C5–C7": 1.47, "C7–C9": 1.44, "C9–C10": 1.5, "C9–O14": 1.31, "C15–C19": 1.51, "Ru1–O20": 2.18, "C19–O20": 1.38, "C19–C21": 1.44, "C21–C23": 1.46, "C23–C24": 1.52, "Ru1–O28": 2.11, "C23–O28": 1.41, "Ru1–C29": 1.89, "C29–O30": 1.16, "Ru1–C31": 1.98, "C31–O32": 1.24}, "bader_charge_e": -1.92, "bader_charges_e": {"Ru1": 0.84, "C2": -0.15, "C5": 0.63, "O6": -1.03, "C7": -0.13, "C9": 0.67, "C10": 0.0, "O14": -1.07, "C15": 0.04, "C19": 0.44, "O20": -1.03, "C21": -0.13, "C23": 0.37, "C24": 0.03, "O28": -0.97, "C29": 0.92, "O30": -1.1, "C31": 0.52, "O32": -1.09}, "work_function_eV": {"clean": 5.2, "with_it": 4.62}, "d_band_centre_of_the_bonded_atoms_when_clean_eV": -1.38, "largest_move_of_a_slab_atom_Å": 0.13, "wavenumbers_cm-1": "60i 54 60 81 88 99 100 115 120 132 139 160 162 186 190 219 220 236 239 249 268 281 284 308 326 340 343 351 373 388 393 401 407 414 441 451 463 465 493 515 517 548 556 607 627 639 671 771 806 812 857 882 890 905 933 962 977 985 992 997 1002 1038 1129 1132 1186 1217 1236 1285 1320 1337 1338 1347 1383 1386 1403 1405 1408 1412 1412 1422 1423 1452 1957 2903 2907 2909 2963 2972 2976 2984 3007 3026 3028 3033 3046 3051", "structure_Å": "Ru1 0.00 0.00 1.93; C2 0.70 6.91 1.94; H3 -0.12 7.54 2.30; H4 1.67 7.21 2.34; C5 0.48 5.48 1.95; O6 1.52 4.68 2.01; C7 -0.88 4.93 2.02; H8 -1.65 5.63 2.37; C9 -1.18 3.55 2.23; C10 -2.45 3.15 2.93; H11 -2.21 3.04 4.00; H12 -3.23 3.92 2.83; H13 -2.82 2.18 2.57; O14 -0.26 2.62 2.08; C15 -4.20 -0.82 3.05; H16 -4.71 0.10 2.73; H17 -4.94 -1.64 3.06; H18 -3.82 -0.67 4.07; C19 -3.05 -1.13 2.13; O20 -2.18 -0.06 2.02; C21 -2.59 -2.49 2.01; H22 -3.25 -3.22 2.47; C23 -1.22 -2.99 1.87; C24 -0.84 -4.06 2.87; H25 -0.74 -3.62 3.88; H26 0.12 -4.53 2.60; H27 -1.61 -4.85 2.91; O28 -0.14 -2.09 1.71; C29 0.39 0.24 3.76; O30 0.66 0.39 4.88; C31 1.91 -0.42 1.62; O32 2.71 -1.20 2.15; Ru(s) 1.88 0.57 -0.16; Ru(s) 0.09 -1.56 -0.28; Ru(s) -0.15 2.26 0.06; Ru(s) -1.94 0.20 0.00; Ru(s) 0.74 6.86 -0.24; Ru(s) 1.67 4.32 0.03; Ru(s) -1.05 4.76 -0.19; Ru(s) -3.67 -1.85 0.10; Ru(s) -1.63 -3.58 -0.21; Ru(s) 2.78 -1.94 0.03"}}, "notes": ["Whatever has over nine atoms other than H is in a wider cell than the rest. Each energy is taken against its own cell's clean slab."], "run_times": ["a search for a fragment's poses with the learned potential PET-MAD (128 atoms): 1,121 s on 16 vCPUs (AMD EPYC).", "a search for a step's saddles with the learned potential PET-MAD (128 atoms): 1,158 s on 16 vCPUs (Intel Xeon).", "rev-vdW-DF2 search for a saddle and its ends in our DFT code, with the learned potential PET-MAD choosing the steps, 2 runs (128 atoms): 1,055 to 2,906 s each on 16 vCPUs (Intel Xeon).", "rev-vdW-DF2 relaxation of a slab in our DFT code (96 atoms): 107 s on 16 vCPUs (Intel Xeon).", "rev-vdW-DF2 single point on a slab in our DFT code, with a search for lower electronic states, 3 runs (96 to 128 atoms): 41 to 631 s each on 16 vCPUs (AMD EPYC).", "r²SCAN+rVV10 single point on a slab in our DFT code, with a search for lower electronic states, 2 runs (96 to 128 atoms): 284 to 391 s each on 16 vCPUs (AMD EPYC).", "optB88-vdW single point on a slab in our DFT code, with a search for lower electronic states, 2 runs (96 to 128 atoms): 58 to 180 s each on 16 vCPUs (AMD EPYC, Intel Xeon).", "RPBE single point on a slab in our DFT code, with a search for lower electronic states, 2 runs (96 to 128 atoms): 48 to 106 s each on 16 vCPUs (AMD EPYC, Intel Xeon).", "searches for saddles and their ends with a learned potential, and not DFT (128 atoms): 33 s on one shared H100.", "rev-vdW-DF2 force constants of an adsorbate by finite differences in our DFT code, 6 runs (128 atoms): 1,374 to 4,510 s each on 16 vCPUs (AMD EPYC, Intel Xeon)."]}